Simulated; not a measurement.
{"formula": "MgHgSn2As4", "space_group": "I-4", "property": "point defect", "of": {"defect": "Mg vacancy"}, "method": {"name": "HSE06 supercell at one k-point, with the atoms held where r²SCAN+rVV10 left them after a search in PBEsol, and corrected for its size", "program": "VASP 6.6.1, with our DFT code for the band gap and the permittivities, and pydefect 0.10.1 for the correction"}, "notes": ["The remaining notes are on the crystal's structure and ground state.", "The ground state's two gaps alone don't show whether spin–orbit coupling has inverted the bands."], "caution": "Some of these results are doubtful; see the notes after them.", "structure": {"cell": {"a": 6.095, "c": 11.921}, "sites": [["Mg", "2a", 0, 0, 0], ["Hg", "2c", 0, 0.5, 0.25], ["Sn", "2b", 0, 0, 0.5], ["Sn", "2d", 0, 0.5, 0.75], ["As", "8g", 0.2467, 0.2518, 0.8766]], "relaxed_in": "r²SCAN+rVV10", "starting_structure": "a calculated one from the Open Quantum Materials Database"}, "values": {"host_band_gap_eV": 0.46}, "ground_state": {"method": "r²SCAN+rVV10", "program": "our DFT code", "energy_above_hull_meV_per_atom": 13, "magnetic_order": "none"}, "notes_on_the_results": {"notes": ["Charges from +2 to −2 were calculated, in a supercell of 48 atoms whose images lie 11.3 Å apart. There, at one mean-value k-point, away from Γ, VASP relaxed 18 defect structures with PBEsol, and then, with r²SCAN+rVV10, the best at each charge that the defect held. A relaxation stops, often at its first step in the second functional, once it is predicted to gain under 4 meV more in the first or 8 meV in the second, and that gain is counted. One that runs out of steps may have up to 50 meV left. The size correction (after Kumagai and Oba) uses a static permittivity of 15.8 to 17.1 by axis, from our DFT code's perturbation theory with r²SCAN. That functional gives this crystal a direct gap of only 0.19 eV, so the permittivity is a rough one, from a coarse k-mesh that avoids the points of high symmetry.", "VASP then ran HSE06 on four of the defect's structures and on the perfect cell, with the atoms held. Those are the states that were stable in r²SCAN or might become so, and the hybrid hasn't tested any other charge. The valence-band top is the perfect cell's highest level, moved by r²SCAN's step from its k-point to the true top, and the gap of 0.5 eV is HSE06's by our DFT code. These values leave out spin–orbit coupling, which narrows the ground state's gap by 0.09 eV.", "A carrier that is widely spread in r²SCAN isn't shown to be localised in the hybrid. In so small a cell its exchange with itself and the size correction then make its level too deep, so that isn't settled.", "The study in r²SCAN doesn't give +2 as a stable charge. In the hybrid, our test of the orbitals doesn't show the last carriers there to be the band's own. They may still lie largely on the host's atoms, so that charge is less sure.", "As the Fermi level rises through the gap, the defect's charge seems to go from +2 to +1, then −2. (+2/+1) isn't settled, and came out 0.25 eV above the valence-band top and 0.20 eV below the conduction-band bottom. (+1/−2) isn't settled, and came out 0.37 eV above the valence-band top and 0.09 eV below the conduction-band bottom. It takes more than one electron at once (negative U), and there the charge 0 lies 0.06 eV higher and −1 lies at most 0.18 eV higher (as +1 with free electrons).", "Counting from the valence-band top, the study from r²SCAN+rVV10's energies, in the same gap, has (+1/0) at 0.19 eV; (0/−2) at 0.20 eV.", "At a charge of −2, its 4 nearest As (at first 2.60 Å away) move about 0.35 Å inwards. At a charge of +1, with one unpaired electron and 50% of the atoms' spin on two Sn and one As, one As atom nearby moves 2.5 Å, into the empty site, and then has 3 As at 2.53 Å. At a charge of +2, one As atom nearby moves 2.5 Å, into the empty site, and then has 3 As at 2.52 Å.", "At a charge of 0 or above, the vacancy's holes can bond the anions around it in many ways. So further starting structures brought those anions together, or moved one towards the empty site. The most promising new structures, if any, were also relaxed in r²SCAN+rVV10, and count where it finds them clearly lower. A still lower one isn't ruled out. That near the valence-band top, and at so high a charge, (+2/+1) may not lie in the gap at all, given the error of the correction for the cell's size. That near the conduction-band bottom, and at so high a charge, (+1/−2) may not lie in the gap at all, given the error of the correction for the cell's size.", "At a charge of +1 and +2 it has in effect become As on Mg's site beside a vacancy of As. No barrier to that change was calculated, so a plain vacancy may persist, with other levels. Only the nearest neighbours are listed, so longer bonds may be left out.", "The remaining notes are on the crystal's structure and ground state.", "In r²SCAN+rVV10, a gap as narrow as this crystal's is often half the real one, or less."], "on_the_method": {"known_error": "This sort of defect wasn't checked systematically, but donors' levels deeper than 0.1 eV were 0.3 eV from measured ones on average, and anion vacancies' 0.5 eV."}}, "run_times": {"this_property": ["Our DFT code, r²SCAN single point, 2 runs (8 atoms): 10 s (4×4×4 k-mesh) and 21 s (200 k-points) on 4 vCPUs (Intel Xeon Platinum 8259CL).", "Our DFT code, r²SCAN single point with band energies, 3 runs (8 atoms, 5×5×5 k-mesh): from 15 s (bands at 3 k-points) to 30 s (bands at 97 k-points) on 4 vCPUs (Intel Xeon), summing to 62 s.", "Our DFT code, HSE06 single point (8 atoms, 75 k-points): 71 s on 16 vCPUs (AMD EPYC).", "Our DFT code, HSE06 single point with band energies (8 atoms, 75 k-points, bands at 3 k-points): 2.0 min on 16 vCPUs (AMD EPYC).", "Our DFT code, r²SCAN single point with band energies (8 atoms, 75 k-points, bands at 4 k-points): 12 s on 4 vCPUs (AMD EPYC).", "Our DFT code, r²SCAN DFPT permittivity and Born charges with their ground state (8 atoms, 4×4×4 k-mesh): 3.4 min on 16 vCPUs (AMD EPYC).", "Our DFT code, r²SCAN DFPT Γ-point phonons with their ground state (8 atoms, 4×4×4 k-mesh): 11 min on 16 vCPUs (AMD EPYC).", "pydefect, finite-size charge corrections, 18 runs: 2 to 4 s each on 4 vCPUs, summing to 44 s.", "Its runs, timed or not, include those on the perfect crystal, and the semilocal search for the defect's structures."]}}